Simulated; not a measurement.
{"formula": "HfZr2Ti", "space_group": "I-4m2", "property": "plasma frequency and Fermi velocity", "method": {"name": "r²SCAN", "program": "The DFT code and BoltzTraP2 26.3.1", "known_error": "In our tests on 28 metals, its plasma frequencies missed the measured ones by 13% in the median and were mostly too high, most of all in the magnets Fe and FeSn, at 1.7 and 2.6 times the measured."}, "notes": ["BoltzTraP2 interpolated the bands from 1352 irreducible k-points. The sums over the Fermi surface are at 300 K, without spin–orbit coupling. The plasma frequency is Drude's, unscreened. All electrons are taken to have one mean free path λ, which isn't calculated. Correlations that make electrons heavier are left out.", "These are the figures of the magnetic order that is given, and can change much with that order."], "caution": "The crystal's structure or ground state is in some doubt; see the notes after the results.", "structure": {"cell": {"a": 4.433, "c": 8.81}, "sites": [["Hf", "2a", 0, 0, 0], ["Zr", "2b", 0, 0, 0.5], ["Zr", "2c", 0, 0.5, 0.25], ["Ti", "2d", 0, 0.5, 0.75]], "relaxed_in": "r²SCAN", "starting_structure": "a calculated one from the Alexandria database"}, "values": {"plasma_frequency_eV": 4.64, "rms_fermi_velocity_1e5_m_per_s": 3.64, "resistivity_times_mean_free_path_1e-16_ohm_m2": 8.84, "lowest_plasma_frequency_eV": 4.54, "highest_plasma_frequency_eV": 4.83, "resistivity_times_mean_free_path_along_best_axis_1e-16_ohm_m2": 8.72, "resistivity_times_mean_free_path_along_worst_axis_1e-16_ohm_m2": 9.09, "spin_polarisation_of_current_percent": 2}, "ground_state": {"method": "r²SCAN", "program": "dft", "energy_above_hull_meV_per_atom": 127, "magnetic_order": "ferromagnetic", "kind_of_order_is_decided_in_this_method": false}, "notes_on_the_results": {"notes": ["The plasma frequency is 4.54 eV in the ab plane and 4.83 along c, with a root mean square of 4.64.", "The resistivity times λ is 8.72 × 10⁻¹⁶ Ω m² in the ab plane and 9.09 along c, with a harmonic mean of 8.84.", "The mean plasma frequency is 3.31 eV for the majority spin and 3.25 eV for the minority spin, which add in squares. In these sums the two spins have 0.59 and 0.75 states per eV and atom, with root-mean-square velocities of 3.91 and 3.42 × 10⁵ m/s. With one relaxation time, the current's spin polarisation is 2%, in favour of the majority spin.", "The remaining notes are on the crystal's structure and ground state.", "The magnetic order is undecided, since the lowest states are too close to rank with confidence. DFT often gives a metal weak moments that the real one lacks, so this one's may not be real."]}, "run_times": {"this_property": ["r²SCAN single point with band energies, 5 runs (4 atoms, 3,456 k-points, spin-polarised): from 28 s (bands at 89 k-points) to 91 s (bands at 320 k-points) on 16 vCPUs (Intel Xeon), summing to 4.5 min.", "BoltzTraP2, band interpolation and Boltzmann transport, 3 runs (4 atoms, 14 bands): from 7 s (288 irreducible k-points) to 23 s (1,352 irreducible k-points) on 4 vCPUs (AMD EPYC), summing to 40 s.", "Together these used 74 vCPU-minutes."]}}